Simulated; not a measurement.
{"series": "Core levels of the products of the adsorption of fluorinating gases on AlN(0001), with NH₂ on three in four of the top Al atoms and NH₃ on the rest", "what_changes": "the gas", "about": "These values are gathered from the members' own records, and the series may have further members that aren't given here. A pair of members is compared in the methods that have both. The methods disagree on it if two put it in opposite orders, each by more than any stated margin, and it's otherwise too close to tell if one is within that margin. Signs are counted likewise. A percentage is null where the mean size is within the margin. Agreement between methods doesn't show that they're right.", "quantities": [{"quantity": "F 1s binding energy from the clean face's vacuum level, in eV", "methods_and_checks": ["Plane-wave PAW DFT in VASP 6.6.1, as the difference of total energies with and without a core hole, corrected on a surface for the hole's periodic images. Each functional takes the same structure, which r²SCAN+rVV10 in our DFT code relaxed, mostly from a learned potential's proposal. Each element's binding energies are tied to one measured line, so the functionals' agreement on their size shows little, and it's their changes between members that test them. The runs have a frozen core, and on our test molecules r²SCAN's 2p shifts of Al, Si, P and S were on average 6 to 7% larger than all-electron PySCF's, by up to 0.6 eV, and some metals' were off by as large a share or more. A small shift whose initial- and final-state parts nearly cancel can be off by a larger one. A member with unlike atoms of an element gives the sort that its note names. Unless the quantity names an element, that atom can be of another element from one member to the next, as the one that binds comes first. Outside metals each face has its own zero, its vacuum level, so a change of binding energy between faces includes that of their potentials, and spectra wouldn't show it as it stands. Members can differ in their site and coverage, and their own records have the known errors."], "members": [{"member": "HF", "note": "1s of F, bonded to Al of the surface; its own record has a doubt; its sort is unchecked against measurements", "r²SCAN": 688.94, "HSE06": 688.8, "PBEsol": 688.91}, {"member": "F2", "note": "1s of F, bonded to Al of the surface; its own record has a doubt; its sort is unchecked against measurements", "r²SCAN": 689.65, "HSE06": 689.5, "PBEsol": 689.61}, {"member": "ClF3", "note": "1s of F in ClF (which has no bond to the surface), bonded to Cl; its own record has a doubt; its sort is unchecked against measurements. Its energy was slow to settle, probably as electrons drifted into a level that the hole pulls down, so every functional's value may include some or all of that transfer.", "r²SCAN": 688.06, "HSE06": 687.99, "PBEsol": 688.14}, {"member": "XeF2", "note": "1s of F, bonded to Al of the surface; its own record has a doubt; its sort is unchecked against measurements", "r²SCAN": 688.81, "HSE06": 688.66, "PBEsol": 688.78}], "agreement": {"margin": 0.1, "all methods": {"on_each_member's_sign": {"agree": 4, "disagree": 0}, "on_each_pair's_order": {"agree": 6, "disagree": 0}}, "HSE06 against r²SCAN": {"on_each_member's_sign": {"agree": 4, "disagree": 0}, "on_each_pair's_order": {"agree": 6, "disagree": 0}, "mean_difference": -0.127, "mean_absolute_difference_as_percent_of_the_mean_size": 0.0, "mean_absolute_difference_in_changes_between_members_as_percent_of_their_mean_size": 5.1}, "PBEsol against r²SCAN": {"on_each_member's_sign": {"agree": 4, "disagree": 0}, "on_each_pair's_order": {"agree": 6, "disagree": 0}, "mean_difference": -0.005, "mean_absolute_difference_as_percent_of_the_mean_size": 0.0, "mean_absolute_difference_in_changes_between_members_as_percent_of_their_mean_size": 7.3}}}, {"quantity": "shift of the named atom's line from the free molecule's, in eV", "methods_and_checks": ["Plane-wave PAW DFT in VASP 6.6.1, as the difference of total energies with and without a core hole, corrected on a surface for the hole's periodic images. Each functional takes the same structure, which r²SCAN+rVV10 in our DFT code relaxed, mostly from a learned potential's proposal. Each element's binding energies are tied to one measured line, so the functionals' agreement on their size shows little, and it's their changes between members that test them. The runs have a frozen core, and on our test molecules r²SCAN's 2p shifts of Al, Si, P and S were on average 6 to 7% larger than all-electron PySCF's, by up to 0.6 eV, and some metals' were off by as large a share or more. A small shift whose initial- and final-state parts nearly cancel can be off by a larger one. A member with unlike atoms of an element gives the sort that its note names. Unless the quantity names an element, that atom can be of another element from one member to the next, as the one that binds comes first. Outside metals each face has its own zero, its vacuum level, so a change of binding energy between faces includes that of their potentials, and spectra wouldn't show it as it stands. Members can differ in their site and coverage, and their own records have the known errors."], "members": [{"member": "HF", "note": "1s of F, bonded to Al of the surface; counted from free HF's F bonded to H; its own record has a doubt; its sort is unchecked against measurements", "r²SCAN": -5.37, "HSE06": -5.51, "PBEsol": -5.4}, {"member": "F2", "note": "1s of F, bonded to Al of the surface; counted from free F2's F bonded to F; its own record has a doubt; its sort is unchecked against measurements", "r²SCAN": -7.1, "HSE06": -7.23, "PBEsol": -7.23}, {"member": "ClF3", "note": "2p3/2 of Cl in ClF (which has no bond to the surface), bonded to F; counted from free ClF3's Cl bonded to 3 F; its own record has a doubt; its sort is unchecked against measurements. Its energy was slow to settle, probably as electrons drifted into a level that the hole pulls down, so every functional's value may include some or all of that transfer. Its values, but for PBEsol's, are from a second start, which stops sooner, with less transfer of electrons, and where a transfer is real the first may be the better.", "r²SCAN": -8.45, "HSE06": -8.53, "PBEsol": -8.29}, {"member": "XeF2", "note": "1s of F, bonded to Al of the surface; counted from free XeF2's F bonded to Xe; its own record has a doubt; its sort is unchecked against measurements", "r²SCAN": -2.54, "HSE06": -2.56, "PBEsol": -2.68}], "agreement": {"margin": 0.1, "all methods": {"on_each_member's_sign": {"agree": 4, "disagree": 0}, "on_each_pair's_order": {"agree": 6, "disagree": 0}}, "HSE06 against r²SCAN": {"on_each_member's_sign": {"agree": 4, "disagree": 0}, "on_each_pair's_order": {"agree": 6, "disagree": 0}, "mean_difference": -0.0925, "mean_absolute_difference_as_percent_of_the_mean_size": 1.6, "mean_absolute_difference_in_changes_between_members_as_percent_of_their_mean_size": 2.1}, "PBEsol against r²SCAN": {"on_each_member's_sign": {"agree": 4, "disagree": 0}, "on_each_pair's_order": {"agree": 6, "disagree": 0}, "mean_difference": -0.035, "mean_absolute_difference_as_percent_of_the_mean_size": 2.0, "mean_absolute_difference_in_changes_between_members_as_percent_of_their_mean_size": 5.1}}}, {"quantity": "shift from the substrate's own line, of a surface atom that the species has changed, in eV", "methods_and_checks": ["Plane-wave PAW DFT in VASP 6.6.1, as the difference of total energies with and without a core hole, corrected on a surface for the hole's periodic images. Each functional takes the same structure, which r²SCAN+rVV10 in our DFT code relaxed, mostly from a learned potential's proposal. Each element's binding energies are tied to one measured line, so the functionals' agreement on their size shows little, and it's their changes between members that test them. The runs have a frozen core, and on our test molecules r²SCAN's 2p shifts of Al, Si, P and S were on average 6 to 7% larger than all-electron PySCF's, by up to 0.6 eV, and some metals' were off by as large a share or more. A small shift whose initial- and final-state parts nearly cancel can be off by a larger one. A member with unlike atoms of an element gives the sort that its note names. Unless the quantity names an element, that atom can be of another element from one member to the next, as the one that binds comes first. Outside metals each face has its own zero, its vacuum level, so a change of binding energy between faces includes that of their potentials, and spectra wouldn't show it as it stands. Members can differ in their site and coverage, and their own records have the known errors."], "members": [{"member": "HF", "note": "2p3/2 of surface Al bonded to 3 N, and to F of the species; its own record has a doubt; its sort is unchecked against measurements. Its polar slab has a field that, by a PBEsol test of one ending, lowers the top's lines against the substrate's own by roughly 0.55 eV, which can be most of a shift.", "r²SCAN": 0.03, "HSE06": 0.04, "PBEsol": 0.02}, {"member": "F2", "note": "2p3/2 of surface Al bonded to 3 N, and to F of the species; its own record has a doubt; its sort is unchecked against measurements. Its polar slab has a field that, by a PBEsol test of one ending, lowers the top's lines against the substrate's own by roughly 0.55 eV, which can be most of a shift.", "r²SCAN": 0.13, "HSE06": 0.15, "PBEsol": 0.13}, {"member": "ClF3", "note": "1s of surface N bonded to 2 H, N and Al; its own record has a doubt; its sort is unchecked against measurements. Its polar slab has a field that, by a PBEsol test of one ending, lowers the top's lines against the substrate's own by roughly 0.55 eV, which can be most of a shift.", "r²SCAN": 2.84, "HSE06": 2.84, "PBEsol": 2.71}, {"member": "XeF2", "note": "2p3/2 of surface Al bonded to 3 N, and to F of the species; its own record has a doubt; its sort is unchecked against measurements. Its polar slab has a field that, by a PBEsol test of one ending, lowers the top's lines against the substrate's own by roughly 0.55 eV, which can be most of a shift.", "r²SCAN": -0.07, "HSE06": -0.06, "PBEsol": -0.08}], "agreement": {"margin": 0.1, "all methods": {"on_each_member's_sign": {"agree": 2, "disagree": 0, "too_close_to_tell": 2}, "on_each_pair's_order": {"agree": 4, "disagree": 0, "too_close_to_tell": 2}}, "HSE06 against r²SCAN": {"on_each_member's_sign": {"agree": 2, "disagree": 0, "too_close_to_tell": 2}, "on_each_pair's_order": {"agree": 4, "disagree": 0, "too_close_to_tell": 2}, "mean_difference": 0.01, "mean_absolute_difference_as_percent_of_the_mean_size": 1.3, "mean_absolute_difference_in_changes_between_members_as_percent_of_their_mean_size": 0.7}, "PBEsol against r²SCAN": {"on_each_member's_sign": {"agree": 2, "disagree": 0, "too_close_to_tell": 2}, "on_each_pair's_order": {"agree": 4, "disagree": 0, "too_close_to_tell": 2}, "mean_difference": -0.0375, "mean_absolute_difference_as_percent_of_the_mean_size": 4.9, "mean_absolute_difference_in_changes_between_members_as_percent_of_their_mean_size": 4.4}}}]}